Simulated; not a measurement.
{"formula": "Ti3SnO8", "space_group": "P2", "property": "large polarons", "method": {"name": "r²SCAN, by Fröhlich's model and Feynman's solution of it, from the band masses, the Born charges and the vibrations at Γ", "program": "dft", "known_error": "In our tests on six simple semiconductors and halides, the electrons' coupling lay within 20% of the value that follows from measurements in five (listed by Devreese, arXiv:cond-mat/0004497) and was half of it in CuCl (whose measured phonon we took from memory), and holes, edges of d or f bands and compounds of Pb, Bi or Po weren't tested."}, "notes": ["Spin–orbit coupling is left out. Where an edge is made of the levels of Sn, other than s levels, it can change that carrier's mass severalfold, and the other values change with the mass.", "Masses are in electron masses, at the polar phonons' energy from each band edge, and α is the Fröhlich coupling. The model leaves out short-range forces, which can trap a carrier whatever its α.", "Here k is in the reciprocal vectors of the cell that is given.", "The remaining notes are on the crystal's structure and ground state.", "The gap in r²SCAN is typically 20 to 30% too narrow, by our tests."], "values": {"electron_frohlich_coupling": 2.55, "electron_polaron_binding_meV": 228, "electron_polaron_mass_m_e": 3.3, "hole_frohlich_coupling": 3.38, "hole_polaron_binding_meV": 306, "hole_polaron_mass_m_e": null, "mean_longitudinal_polar_phonon_meV": 86}, "structure": {"cell": {"a": 4.599, "b": 5.589, "c": 4.97, "beta": 90.49}, "sites": [["Ti", "1a", 0, 0, 0], ["Ti", "1b", 0, 0.658, 0.5], ["Ti", "1c", 0.5, 0.5131, 0], ["Sn", "1d", 0.5, 0.1578, 0.5], ["O", "2e", 0.2188, 0.9296, 0.6772], ["O", "2e", 0.2324, 0.7054, 0.175], ["O", "2e", 0.2651, 0.2091, 0.155], ["O", "2e", 0.2694, 0.4453, 0.6739]], "relaxed_in": "r²SCAN", "starting_structure": "a calculated one from the Alexandria database"}, "ground_state": {"method": "r²SCAN", "program": "dft", "energy_above_hull_meV_per_atom": 23, "magnetic_order": "none"}, "notes_on_the_results": {"notes": ["ε∞ is 5.88 and ε₀ is 44.2, and 1/ε∞ − 1/ε₀, as a mean over directions, is 0.146. The longitudinal polar modes that screen most lie between 54 and 102 meV.", "Electrons, at the zone-boundary point k = (0, 0, 0.5): the conductivity mass is 1.8, and α uses ⟨√m⟩² = 1.9. Summed over the polar modes, α is 2.55, and with a mean phonon of 86 meV the length √(ħ/2mω) is 4.9 Å. The polaron is bound by 228 meV, and its mass is 3.3. With the band's anisotropy, the coupling adds to the polaron's mass, to first order, as α = 2.87 would in a round band. By direction and band, the masses run from about 0.95 to 3.7 or more, so one mass stands for them only roughly. So heavy a carrier, with so short a length, may really be a small polaron, which this model doesn't describe.", "Holes, at Γ: the conductivity mass is 3.8, and α uses ⟨√m⟩² = 3.3. Summed over the polar modes, α is 3.38, and with a mean phonon of 86 meV the length √(ħ/2mω) is 3.7 Å. The polaron is bound by 306 meV, and its mass is 8.2. By direction and band, the masses run from about 2.0 to 7.9 or more, so one mass stands for them only roughly. So heavy a carrier, with so short a length, may really be a small polaron, which this model doesn't describe. Many carriers would lie further from the edge than the band was followed, so the conductivity mass and the polaron's mass are rough. The band is no ellipsoid, and by a rough estimate its warping could change the polaron's mass by over a fifth. So the polaron's mass counts as no value.", "Each band within 0.12 eV of an edge is calculated out to 0.4 Å⁻¹ from it, and interpolated smoothly between the calculated directions. The conductivity mass is from the carriers' mean squared speed in those bands, by Boltzmann's weights. Their kT is set to two fifths of the phonons' energy, so that a parabolic band's current would be carried at that energy.", "For the coupling and the range of masses, a band is taken as a parabola in each direction, which understates α and the polaron's mass where it flattens further out. Where it doesn't reach the phonons' energy, the parabola is fitted where it comes nearest to that, and is rough. In the coupling, a split-off band counts by its Boltzmann factor at 300 K, or is left out if it's over 0.04 eV away and flat in some direction. A polaron's mass is the conductivity mass times the factor that Feynman's whole solution gives for the ellipsoid that best fits its band."]}, "run_times": {"this_property": ["r²SCAN DFPT Γ-point phonons, permittivity and Born charges with their ground state (12 atoms, 72 k-points, further k-points of its own for the field's response): 27 s on 16 vCPUs (AMD EPYC).", "r²SCAN single point with band energies, 3 runs (12 atoms, 72 k-points): from 17 s (bands at 105 k-points) to 23 s (bands at 169 k-points) on 4 vCPUs, summing to 58 s.", "Together these used 11 vCPU-minutes."]}}